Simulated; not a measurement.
{"formula": "GdPdBi", "space_group": "F-43m", "property": "the elastic constants, and the bulk, shear and Young's moduli", "method": {"name": "small strains, starting from the crystal as relaxed in AM05", "program": "VASP 6.6.1", "run_in": "AM05", "as_run": ["VASP strained the relaxed crystal, in AM05."], "in_general": "The cell is strained slightly along each independent direction, its atoms are relaxed, and the elastic constants are read from the stresses, in the ground state's own method and magnetic order. The moduli are Hill's means for a dense polycrystal at 0 K. They say how a perfect crystal gives at first, and nothing of when it yields or breaks. Our DFT code, VASP or ABINIT gives the forces and stresses, and our own scripts fit the constants to them. Outside our DFT code they also relax the atoms, and they correct VASP's stress for its cutoff."}, "notes": ["VASP strained the relaxed crystal, in AM05."], "values": {"bulk_modulus_in_GPa": 84, "shear_modulus_in_GPa": 40, "Young's_modulus_in_GPa": 104}, "structure": {"cell": {"a": 6.668}, "sites": [["Gd", "4a", 0, 0, 0], ["Pd", "4c", 0.25, 0.25, 0.25], ["Bi", "4b", 0.5, 0.5, 0.5]], "relaxed_in": "AM05", "starting_structure": "a calculated one from the Materials Project"}, "notes_on_the_results": {"notes": ["Elastic constants in GPa (atoms relaxed under strains of about 2%, averaged over magnetic domains): C₁₁ = 138, C₁₂ = 56.9, C₄₄ = 39.7.", "A polycrystal, by Hill's mean: bulk modulus 83.9 GPa, shear modulus 40.0 GPa, Young's modulus 104 GPa, Poisson's ratio 0.29."]}, "run_times": {"this_calculation": ["The learned potential PET-OMat, finite-difference Hessian to precondition DFT's relaxation, 5 runs (6 atoms): 10 s each on 4 vCPUs (AMD EPYC), summing to 50 s.", "VASP, AM05 relaxation in a fixed cell for the elastic constants, 5 runs (6 atoms, 14×14×14 k-mesh, spin-polarised, 2 steps): 37 min to 3.5 h each on 16 vCPUs (AMD EPYC), summing to 10 h.", "Together these used 167 vCPU-hours."]}}